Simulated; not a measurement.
{"formula": "InVTe2O8", "space_group": "P2_1/c", "property": "band gap", "method": {"name": "HSE06, without phonons or spin–orbit coupling, but for the values that name the coupling", "program": "dft"}, "notes": ["The change that spin–orbit coupling makes to the gap is from HSE06 made self-consistent with it.", "Coordinates of k are in the reciprocal axes of the conventional cell."], "values": {"band_gap_eV": 4.09, "gap_type": "indirect, but nearly direct", "valence_top_at": "zone-boundary point k = (0.5, 0, −0.5)", "conduction_bottom_at": "zone-boundary point k = (0.5, 0, 0)", "least_direct_gap_eV": 4.1, "least_direct_gap_at": "zone-boundary point k = (0.5, 0, −0.5)", "band_gap_with_spin_orbit_eV": 4.08, "least_direct_gap_with_spin_orbit_eV": 4.09}, "structure": {"cell": {"a": 7.831, "b": 5.122, "c": 17.894, "beta": 112.01}, "sites": [["In", "4e", 0.0231, 0.2216, 0.1748], ["V", "4e", 0.2879, 0.2029, 0.4265], ["Te", "4e", 0.2049, 0.6505, 0.0669], ["Te", "4e", 0.3525, 0.7359, 0.2796], ["O", "4e", 0.0323, 0.1096, 0.5678], ["O", "4e", 0.0985, 0.1075, 0.904], ["O", "4e", 0.1173, 0.5639, 0.2516], ["O", "4e", 0.2426, 0.5687, 0.8597], ["O", "4e", 0.274, 0.0302, 0.2143], ["O", "4e", 0.3443, 0.0845, 0.5284], ["O", "4e", 0.3592, 0.5587, 0.176], ["O", "4e", 0.4524, 0.1257, 0.9169]], "relaxed_in": "r²SCAN+rVV10", "starting_structure": "a measured one from the Crystallography Open Database"}, "ground_state": {"method": "r²SCAN+rVV10", "program": "dft", "energy_above_hull_meV_per_atom": 0, "band_gap_eV": 3.08, "band_gap_with_spin_orbit_eV": 3.08, "magnetic_order": "none"}, "notes_on_the_results": {"notes": ["At their nearest, the two edges' k-points lie 0.19 Å⁻¹ apart."], "on_the_method": {"known_error": "In our tests on 35 oxides of early transition metals to which it gave over 4 eV, HSE06's gap was always wider than the measured one, mostly an edge of absorption, by 1.0 eV on average."}}, "run_times": {"this_property": ["HSE06 single point with band energies, 2 runs (48 atoms, 8 k-points): 65 s (bands at 2 k-points) and 2.0 min (bands at 6 k-points) on 16 vCPUs.", "HSE06+SOC single point with band energies (48 atoms, 8 k-points, bands at 2 k-points): 5.4 min on 32 vCPUs (AMD EPYC).", "Together these used 3.7 vCPU-hours."]}}